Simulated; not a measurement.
{"formula": "LaCo2Al3", "space_group": "Cmcm", "property": "magnetocrystalline anisotropy and orbital moments", "method": {"name": "r²SCAN with spin–orbit coupling, in the projected form, by second variation, summed by tetrahedra, without the spins' canting", "program": "dft", "known_error": "On 20 ferromagnetic metals in our tests, given their measured structures and orders, it had the measured easy direction for 16 and the anisotropy constant within a factor of two for 10, but another order can reverse its sign. r²SCAN has no unique form for spins that can tilt. On 60 random magnets with small cells, in the DFT code but with smearing, older PAW data and coarser k-meshes, the spin–orbit part in its multicollinear form, which we trust less, differed from the projected form's by a median of 21%, and had the other sign for 6."}, "notes": ["The anisotropy is for 0 K, and includes the dipolar energy. We haven't tested the orbital moments against measurements.", "The remaining notes are on the crystal's structure and ground state.", "r²SCAN puts the magnetic metals Cr, Fe and Co too low in energy beside many of their compounds, so one that has been made can seem unstable, most of all where that element is among its competing phases.", "r²SCAN can give a metal moments that are too large, or that the real one lacks, and can choose the wrong order."], "structure": {"cell": {"a": 10.264, "b": 7.944, "c": 5}, "sites": [["La", "4c", 0, 0.1518, 0.25], ["Co", "8e", 0.2979, 0, 0], ["Al", "4c", 0, 0.5634, 0.25], ["Al", "8g", 0.1974, 0.7737, 0.25]], "relaxed_in": "r²SCAN", "starting_structure": "a calculated one from the Alexandria database"}, "values": {"anisotropy_constant_MJ_per_m3": 0.08, "anisotropy_energy_meV_per_magnetic_atom": 0.025, "easy_axis": "a", "hard_axis": "c", "direction_is_clear_of_the_k_point_error": true, "orbital_moments_μB": {"spins along a": {"Co": 0.069}, "spins along b": {"Co": 0.072}}}, "ground_state": {"method": "r²SCAN", "program": "dft", "energy_above_hull_meV_per_atom": 56, "magnetic_order": "antiferromagnetic"}, "notes_on_the_results": {"notes": ["In the calculated order, spins are parallel out to 2.50 Å, and opposed in all of the Co–Co pairs at 4.09 Å and in all at 4.15 Å. The real crystal's pattern can be another.", "Spin–orbit coupling is added to the collinear state by second variation. In r²SCAN the spin moments within atomic spheres are Co ±1.26 μB.", "The easiest direction is a. Spins along b cost 0.025 meV per magnetic atom more, and along c, the hardest, 0.460. The barrier between the first two is K = 0.080 MJ/m³, to within about 0.036 from the k-points and how they are summed.", "In meV per magnetic atom, the energy along b less that along a is made of +0.0221 from spin–orbit coupling in second variation with smearing, +0.0008 from removing the smearing and +0.0024 from the dipolar fields between the atoms (without a sample's shape). Half the change in each element's spin–orbit energy is La −0.0132, Co +0.0316, Al +0.0028. That splits what two elements cause together equally between them, and would add up to the first part if second order were exact.", "Orbital moments are means over a site's atoms, projected on orthogonalised (Löwdin) atomic orbitals, in second variation, and positive where parallel to the atom's spin.", "The dipolar part is summed over the spin density of the run without spin–orbit coupling. It leaves out each atom's field on itself, taking an atom to be all the points that lie nearest to it. With touching spheres as the atoms, it would be +0.0025 meV per magnetic atom, in place of +0.0024.", "In its projected form, r²SCAN sees the spin density only along the direction that is being tested, so a tilt of the spins away from that direction has no exchange field. Symmetry lets the spins cant when they lie along some of these directions. The projected form leaves out the energy of that canting, which can exceed the whole anisotropy, and reverse its sign.", "The finest k-mesh has 5,832 points. The directions' energies are summed on it by tetrahedra, which have no smearing but converge more slowly with the k-mesh. The density, the spin and orbital moments and the elements' shares have a Gaussian smearing of 0.1 eV. The PAW data and the cutoff, of 561 eV, are the defaults of the DFT code."]}, "run_times": {"this_property": ["r²SCAN single point (12 atoms, 216 k-points, spin-polarised): 63 s on 4 vCPUs (Intel Xeon).", "NumPy and SciPy, dipolar sum over the spin density: 9 s on 4 vCPUs (Intel Xeon).", "r²SCAN single point with force-theorem magnetic anisotropy, continued from the converged state, 2 runs (12 atoms, 216 k-points, spin-polarised): 7.7 min (1,728-point k-mesh for the non-self-consistent bands) and 20 min (5,832-point k-mesh for the non-self-consistent bands) on 4 vCPUs (Intel Xeon).", "Together these used 1.9 vCPU-hours."]}}